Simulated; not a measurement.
{"material": "Ru(0001) on CoSi₂(111) (fluorite structure)", "family": "metal films on ceramics with which they would react", "design": {"metal": "Ru(0001)", "substrate": "CoSi2(111)"}, "interface": "Ru(0001) on CoSi₂(111) (fluorite structure)", "metal_structure": "hcp", "model": "A clean film on a clean face, at 0 K. It is strained to a common cell with at least six of its atoms to a layer, and never to a smaller one or a multiple of that, even where the two lattices match, so it usually meets the face at many different sites. The work of adhesion is the work to part them, or twice the metal's surface energy if that is less. The contact angle follows from it by the Young–Dupré equation.", "method": "r²SCAN+rVV10 with PAW at 450 eV, in the DFT code. The learned potential PET-MAD searched for the face's reconstruction and the film's placing, and DFT relaxed the lowest that it found, with the ceramic's lower half held and the film's outer layers rigid. There is no dipole correction. Each material's crystal and surface energy, and an insulator's band edges, were calculated once beforehand, and aren't among this design's timed runs.", "check_against_measurements": {"summary": "This method failed its check. On 45 pairs that would react, changes in the work of adhesion were 1.3 J/m² from those of liquid drops, mostly read at second hand, where 0.45 was allowed and predicting none gives 0.94. Under half of the large changes had the right sign. The drops' works were divided by 0.78, for temperature. A real drop lies on the products of its reaction, while this film lies on the unreacted crystal. The angle was not scored, and the height and any barrier are unchecked.", "properties": {}}, "work_of_adhesion_J_per_m2": 4.59, "work_to_part_J_per_m2": 4.59, "work_to_part_before_sides_relax_J_per_m2": 5.18, "work_to_part_by_PET_MAD_J_per_m2": 3.59, "given_back_as_sides_relax_J_per_m2": {"film": 0.36, "ceramic": 0.23}, "contact_angle_degrees": 65, "metal_surface_energy_J_per_m2": 3.24, "ceramic_surface_energy_mean_of_both_faces_J_per_m2": 1.98, "first_layer_above_highest_ceramic_atom_angstrom": 1.89, "first_layer_to_nearest_ceramic_atom": {"Ru–Si": {"least_angstrom": 2.27, "mean_angstrom": 2.41, "film_atoms": 13, "film_atoms_near_the_least": 12, "near_means_within_angstrom": 0.35}, "Ru–Co": {"least_angstrom": 2.69, "mean_angstrom": 2.78, "film_atoms": 13, "film_atoms_near_the_least": 13, "near_means_within_angstrom": 0.35}}, "in_the_top_angstrom_of_a_cell_of_the_bare_face": "1 Si and 1 Co", "area_angstrom2": 85.4, "film_principal_strains": [0.0217, 0.0217], "angle_as_laid_between_film_shortest_in_plane_bond_and_face_shortest_repeat_degrees": 5.2, "k_mesh": [3, 3, 1], "crystals": ["CoSi₂ is indexed in Fm-3m, with a = 5.308 Å, as DFT relaxed it. It started from the Crystallography Open Database's entry 1008148, which PET-MAD relaxed first."], "structure_relaxed_by_PET_MAD": {"cell_angstrom": [[-1.877, 9.751, 0.0], [-7.506, -6.501, 0.0], [0.0, 0.0, 26.766]], "elements": ["Si", "Si", "Si", "Si", "Si", "Si", "Si", "Co", "Co", "Co", "Co", "Co", "Co", "Co", "Si", "Si", "Si", "Si", "Si", "Si", "Si", "Si", "Si", "Si", "Si", "Si", "Si", "Si", "Co", "Co", "Co", "Co", "Co", "Co", "Co", "Si", "Si", "Si", "Si", "Si", "Si", "Si", "Si", "Si", "Si", "Si", "Si", "Si", "Si", "Co", "Co", "Co", "Co", "Co", "Co", "Co", "Si", "Si", "Si", "Si", "Si", "Si", "Si", "Ru", "Ru", "Ru", "Ru", "Ru", "Ru", "Ru", "Ru", "Ru", "Ru", "Ru", "Ru", "Ru", "Ru", "Ru", "Ru", "Ru", "Ru", "Ru", "Ru", "Ru", "Ru", "Ru", "Ru", "Ru", "Ru", "Ru", "Ru", "Ru", "Ru", "Ru", "Ru", "Ru", "Ru", "Ru", "Ru", "Ru", "Ru", "Ru", "Ru", "Ru", "Ru", "Ru", "Ru", "Ru", "Ru", "Ru", "Ru", "Ru", "Ru", "Ru", "Ru"], "positions_angstrom": [[-3.748, 2.173, 5.5], [-1.872, 5.423, 5.5], [-7.501, 2.173, 5.5], [-1.872, -1.078, 5.5], [-7.501, -4.328, 5.5], [-5.625, -1.078, 5.5], [-5.625, 5.423, 5.5], [-5.623, 1.09, 6.154], [-3.746, 4.341, 6.154], [-1.869, 7.591, 6.154], [-3.746, -2.16, 6.154], [-1.869, 1.09, 6.154], [-7.499, -2.16, 6.154], [-7.499, 4.341, 6.154], [-7.498, 0.007, 6.939], [-5.622, 3.257, 6.939], [-3.745, 6.508, 6.939], [-5.622, -3.243, 6.939], [-3.745, 0.007, 6.939], [-1.869, 3.257, 6.939], [-7.498, -6.494, 6.939], [-5.63, 1.084, 8.44], [-3.753, 4.334, 8.44], [-1.876, 7.584, 8.44], [-3.753, -2.167, 8.44], [-1.876, 1.084, 8.44], [-7.506, -2.167, 8.44], [-7.506, 4.334, 8.44], [-7.506, 0.0, 9.237], [-5.63, 3.25, 9.237], [-3.753, 6.501, 9.237], [-5.63, -3.25, 9.237], [-3.753, 0.0, 9.237], [-1.877, 3.25, 9.237], [0.0, 0.0, 9.237], [-3.748, 2.169, 9.945], [-1.882, 5.409, 10.038], [-7.507, 2.171, 9.941], [-1.862, -1.083, 10.039], [-7.504, -4.332, 10.069], [-5.629, -1.086, 9.943], [-5.634, 5.431, 10.038], [-7.526, 0.002, 11.47], [-5.611, 3.27, 11.47], [-3.749, 6.499, 11.511], [-5.654, -3.26, 11.542], [-3.738, -0.023, 11.473], [-1.852, 3.234, 11.542], [-1.867, 9.777, 11.543], [-3.759, 2.144, 12.191], [-1.968, 5.38, 12.46], [-7.477, 2.167, 12.184], [-1.794, -1.15, 12.46], [-7.504, -4.335, 12.609], [-5.641, -1.064, 12.187], [-5.615, 5.516, 12.457], [-5.626, 1.085, 12.984], [-3.861, 4.226, 12.993], [-1.72, 7.549, 12.996], [-3.794, -2.02, 12.994], [-2.012, 1.019, 12.956], [-7.486, -2.012, 12.959], [-7.378, 4.24, 12.957], [-11.261, -0.001, 14.334], [-9.718, 2.302, 14.937], [-12.355, 2.539, 14.898], [-5.41, 4.282, 14.897], [-8.148, 4.516, 15.085], [-10.781, 4.793, 15.087], [-6.024, 11.509, 14.853], [-6.522, 6.686, 14.936], [-9.226, 6.934, 15.087], [-11.915, 7.256, 14.935], [-7.664, 9.206, 14.849], [-8.515, -0.327, 14.896], [-6.966, 2.03, 14.846], [-9.844, 0.66, 16.95], [-8.228, 2.881, 17.029], [-10.988, 3.144, 17.058], [-11.394, -1.562, 16.95], [-6.617, 5.161, 17.057], [-9.384, 5.414, 17.157], [-12.156, 5.68, 17.03], [-5.037, 7.392, 16.949], [-7.767, 7.683, 17.029], [-10.55, 7.938, 17.058], [-6.222, 9.921, 16.957], [-8.938, 10.173, 16.956], [-5.487, 2.649, 16.956], [-11.26, -0.002, 19.138], [-9.673, 2.248, 19.138], [-12.415, 2.498, 19.138], [-5.342, 4.248, 19.138], [-8.085, 4.499, 19.138], [-10.827, 4.749, 19.138], [-6.064, 11.499, 19.138], [-6.497, 6.749, 19.138], [-9.24, 6.999, 19.138], [-11.982, 7.249, 19.138], [-7.652, 9.249, 19.138], [-8.518, -0.252, 19.138], [-6.93, 1.998, 19.138], [-9.817, 0.665, 21.266], [-8.229, 2.915, 21.266], [-10.972, 3.165, 21.266], [-11.405, -1.585, 21.266], [-6.641, 5.165, 21.266], [-9.384, 5.415, 21.266], [-12.127, 5.665, 21.266], [-5.053, 7.416, 21.266], [-7.796, 7.666, 21.266], [-10.539, 7.916, 21.266], [-6.208, 9.916, 21.266], [-8.951, 10.166, 21.266], [-5.486, 2.665, 21.266]]}, "structure_relaxed_by_DFT": {"cell_angstrom": [[-1.877, 9.751, 0.0], [-7.506, -6.501, 0.0], [0.0, 0.0, 26.766]], "elements": ["Si", "Si", "Si", "Si", "Si", "Si", "Si", "Co", "Co", "Co", "Co", "Co", "Co", "Co", "Si", "Si", "Si", "Si", "Si", "Si", "Si", "Si", "Si", "Si", "Si", "Si", "Si", "Si", "Co", "Co", "Co", "Co", "Co", "Co", "Co", "Si", "Si", "Si", "Si", "Si", "Si", "Si", "Si", "Si", "Si", "Si", "Si", "Si", "Si", "Co", "Co", "Co", "Co", "Co", "Co", "Co", "Si", "Si", "Si", "Si", "Si", "Si", "Si", "Ru", "Ru", "Ru", "Ru", "Ru", "Ru", "Ru", "Ru", "Ru", "Ru", "Ru", "Ru", "Ru", "Ru", "Ru", "Ru", "Ru", "Ru", "Ru", "Ru", "Ru", "Ru", "Ru", "Ru", "Ru", "Ru", "Ru", "Ru", "Ru", "Ru", "Ru", "Ru", "Ru", "Ru", "Ru", "Ru", "Ru", "Ru", "Ru", "Ru", "Ru", "Ru", "Ru", "Ru", "Ru", "Ru", "Ru", "Ru", "Ru", "Ru", "Ru", "Ru"], "positions_angstrom": [[-3.748, 2.173, 5.5], [-1.872, 5.423, 5.5], [-7.501, 2.173, 5.5], [-1.872, -1.078, 5.5], [-7.501, -4.328, 5.5], [-5.625, -1.078, 5.5], [-5.625, 5.423, 5.5], [-5.623, 1.09, 6.154], [-3.746, 4.341, 6.154], [-1.869, 7.591, 6.154], [-3.746, -2.16, 6.154], [-1.869, 1.09, 6.154], [-7.499, -2.16, 6.154], [-7.499, 4.341, 6.154], [-7.498, 0.007, 6.939], [-5.622, 3.257, 6.939], [-3.745, 6.508, 6.939], [-5.622, -3.243, 6.939], [-3.745, 0.007, 6.939], [-1.869, 3.257, 6.939], [-7.498, -6.494, 6.939], [-5.63, 1.084, 8.44], [-3.753, 4.334, 8.44], [-1.876, 7.584, 8.44], [-3.753, -2.167, 8.44], [-1.876, 1.084, 8.44], [-7.506, -2.167, 8.44], [-7.506, 4.334, 8.44], [-7.506, 0.0, 9.237], [-5.63, 3.25, 9.237], [-3.753, 6.501, 9.237], [-5.63, -3.25, 9.237], [-3.753, 0.0, 9.237], [-1.877, 3.25, 9.237], [0.0, 0.0, 9.237], [-3.75, 2.169, 9.926], [-1.892, 5.406, 10.066], [-7.508, 2.168, 9.922], [-1.858, -1.092, 10.067], [-7.506, -4.334, 10.085], [-5.629, -1.086, 9.924], [-5.631, 5.437, 10.067], [-7.554, 0.004, 11.462], [-5.598, 3.289, 11.463], [-3.753, 6.5, 11.502], [-5.653, -3.272, 11.53], [-3.734, -0.045, 11.464], [-1.845, 3.241, 11.53], [-1.881, 9.781, 11.531], [-3.752, 2.13, 12.156], [-1.987, 5.385, 12.523], [-7.469, 2.182, 12.149], [-1.79, -1.165, 12.524], [-7.505, -4.334, 12.669], [-5.66, -1.064, 12.153], [-5.604, 5.529, 12.522], [-5.628, 1.083, 12.964], [-3.865, 4.189, 13.008], [-1.687, 7.563, 13.01], [-3.824, -1.998, 13.008], [-2.036, 1.009, 12.957], [-7.486, -1.988, 12.962], [-7.362, 4.225, 12.96], [-11.261, -0.001, 14.407], [-9.721, 2.29, 14.942], [-12.343, 2.542, 14.904], [-5.421, 4.289, 14.903], [-8.158, 4.525, 15.065], [-10.771, 4.795, 15.066], [-6.057, 11.491, 14.861], [-6.514, 6.687, 14.939], [-9.23, 6.922, 15.066], [-11.924, 7.263, 14.94], [-7.664, 9.243, 14.858], [-8.519, -0.34, 14.904], [-6.933, 2.009, 14.857], [-9.839, 0.655, 16.954], [-8.228, 2.893, 17.019], [-10.986, 3.154, 17.044], [-11.404, -1.567, 16.954], [-6.628, 5.159, 17.042], [-9.386, 5.414, 17.142], [-12.149, 5.67, 17.019], [-5.04, 7.401, 16.953], [-7.783, 7.678, 17.018], [-10.544, 7.929, 17.043], [-6.22, 9.921, 16.969], [-8.943, 10.168, 16.969], [-5.492, 2.652, 16.968], [-11.263, -0.004, 19.087], [-9.675, 2.246, 19.087], [-12.418, 2.496, 19.087], [-5.345, 4.247, 19.087], [-8.087, 4.497, 19.087], [-10.83, 4.747, 19.087], [-6.066, 11.497, 19.087], [-6.5, 6.747, 19.087], [-9.242, 6.997, 19.087], [-11.985, 7.247, 19.087], [-7.654, 9.247, 19.087], [-8.52, -0.254, 19.087], [-6.932, 1.996, 19.087], [-9.82, 0.663, 21.215], [-8.232, 2.913, 21.215], [-10.974, 3.163, 21.215], [-11.408, -1.587, 21.215], [-6.644, 5.163, 21.215], [-9.386, 5.413, 21.215], [-12.129, 5.664, 21.215], [-5.056, 7.414, 21.215], [-7.799, 7.664, 21.215], [-10.541, 7.914, 21.215], [-6.211, 9.914, 21.215], [-8.954, 10.164, 21.215], [-5.489, 2.663, 21.215]]}, "notes_on_the_results": {"warnings": ["The ceramic itself would cleave for less than the work of adhesion, at 3.95 J/m².", "By PET-MAD's energies of known phases, these two would react, by 0.28 eV an atom. This is their contact before any new phase has grown."]}, "run_times": ["search of a film's placings with PET-MAD (115 atoms): 65 s on 16 vCPUs (Intel Xeon).", "r²SCAN+rVV10 relaxation of a slab, 5 runs (52 to 115 atoms): 36 to 427 s each on 16 vCPUs (Intel Xeon)."]}